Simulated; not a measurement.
{"property": "core-level binding energies and their shifts (XPS)", "surface": "α-cristobalite SiO₂(101) with 4.9 single silanols per nm²", "species": "What this step leaves on the surface.", "step": "Oxidant's insertion, on α-cristobalite SiO₂(101) with 4.9 single silanols per nm²: first SiH(NMe₂)₃ binds at O–H and loses NMe₂ as HNMe₂; and in this step O₃ enters the grafted atom's bond to H", "equation": "O–SiH(NMe₂)₂* + O₃ → O–Si(NMe₂)₂(OOOH)*", "notation": "A star marks what is bound to the surface. The atoms before a grafted atom count the surface's hydrogens that its ligands have taken, and it may be bonded to more. NMe₂ is dimethylamido.", "molecules": ["SiH(NMe₂)₃, tris(dimethylamino)silane (3DMAS)", "O₃, ozone"], "structure_from": "r²SCAN+rVV10 in our DFT code relaxed it, after a search with a learned potential. In that functional the step's energy is -3.89 eV, where a negative one is downhill. That doesn't show that the step occurs, and the product may have lower forms.", "series": ["Core levels after a step on α-cristobalite SiO₂(101) with 4.9 single silanols per nm²: first Si(NMe₂)₃L binds at O–H and loses NMe₂ as HNMe₂; and in this step O₃ enters the grafted atom's bond to L, changing the ligand L", "Core levels after a step on α-cristobalite SiO₂(101) with 4.9 single silanols per nm²: first a precursor of Si binds at O–H and loses NMe₂ as HNMe₂; and in this step O₃ enters the grafted atom's bond to H, changing the rest of the precursor"], "slab": "The slab was cut from the bulk crystal, with two sheets of tetrahedra. Its lowest layers are held at the bulk's places, and their cut bonds are capped with H. Its top was annealed with the learned potential PET-MAD-S 1.6, and r²SCAN+rVV10 then chose among several forms. Here its cell has 67 O, 33 Si, 28 H, 4 C and 2 N in all, on 1.63 nm², which makes 0.61 of the added species per nm².", "definition": "A binding energy is the energy that takes one electron out of that atom's core shell, with the other electrons relaxed and the nuclei held, as in the main line of an X-ray photoelectron spectrum (XPS). It counts from the clean face's vacuum level, with the substrate's own lines held where they are on the clean face, as spectra are aligned in practice. A measured spectrum counts from the sample's Fermi level, and so lies several eV lower, so it's the distances between the lines here, the substrate's included, that compare with one. A shift is this line less the other, so that a positive one is a higher binding energy. Its initial-state part is the change in the depth of the shell's Kohn–Sham level without a hole, and its final-state part is the rest, which is negative where the hole is better screened. Satellites, multiplets and vibrations are left out.", "method": "Plane-wave PAW DFT in VASP 6.6.1, in r²SCAN, HSE06 and PBEsol, all on that one structure, with a cutoff of 450 eV, real-space projectors, Gaussian smearing of 0.05 eV, the Γ point, and the Coulomb kernel cut off across the vacuum. The PAW files are O, Si_GW, H, C and N_GW. Each energy is the difference of two self-consistent total energies, with and without the hole (ΔSCF). The hole is spherical and has no spin, and the rest of the core is frozen. The runs have no spin. The electron leaves the slab. Our own classical correction turns the thin slab, with a hole in every cell, into a thick solid with one hole. It treats the hole as a charge in a layered dielectric (after Komsa and Pasquarello, Phys. Rev. Lett. 110, 095505, 2013), whose permittivity is the slab's own answer to a field in r²SCAN. With a hole the bands' fillings are held, with few or no empty bands, so VASP's warnings of too few bands and of their order are expected. The energy is minimised until a step gains under 3 meV, or for at most 16 steps (twice, if those still gain over 30), in PBEsol from the ground state's orbitals, and then in each other functional from the last one's. That aims at the state which grows out of the ground state, though where the hole pulls an empty level down, electrons can drift into it. Charges are Bader's, from critic2, and count the hole's own. They're only a rough guide to a shift, since a hole makes its atom's basin swell, and the border between two atoms of one element moves easily. So a species' gain of Bader electrons overstates what the hole draws from the slab, most of all where its atom is bonded to the surface. A bond here is a distance within about 0.4 Å of the sum of two covalent radii. For H that is 0.3 Å, so a line's fragment may be named without an H that bridges to the surface.", "scale": "The calculation gives only differences, so each functional is made to match one measured line of each element, which no shift depends on: Si 2p3/2 at 107.1 eV in SiH4 gas (our estimate from the 107.3 eV that Ozaki et al., 2016 give for Si 2p, which we take for the doublet's centre); O 1s at 539.9 eV in H2O gas (as given by Ozaki et al., 2016); N 1s at 405.52 eV in NH3 gas (as given by Jana and Herbert, 2023); C 1s at 290.84 eV in CH4 gas (as given by Wang and Chong, 2025).", "known_errors": "Our lab check was on OH, water and small molecules on oxides, half of them on TiO₂. r²SCAN missed 14 measured shifts between two lines of one element in one sample by 0.30 eV on average, or 11% of their mean size (HSE06 by 0.31 eV and PBEsol by 0.29 eV), and by 1.1 at most, and had the right sign in 14 of the 14 of 0.2 eV or more. It missed 4 distances between lines of unlike elements by 0.34 eV on average, or 0.16% (HSE06 by 0.26 eV and PBEsol by 0.53 eV), and by 0.5 at most. That met our own marks. It had no case like this one, with such a species on this sort of substrate, so these values' errors may be larger. On the molecules by which we chose the PAW files, r²SCAN's shifts differed on average from those of all-electron PySCF, whose whole core relaxes, by 0.18 eV for Si (7%; 6 molecules; 0.11 eV in the final-state part alone), 0.03 eV for O (2%; 8 molecules; 0.05 eV in the final-state part alone), 0.04 eV for N (1%; 8 molecules; 0.02 eV in the final-state part alone) and 0.05 eV for C (1%; 10 molecules; 0.03 eV in the final-state part alone). In tests on a few insulators and semiconductors, a line moved by 0.03 eV on average and 0.16 at most with the holes twice as far apart, at the same coverage (21 holes, in PBEsol); by 0.03 eV on average and 0.10 at most with a thicker slab (9 holes, in PBEsol); by 0.01 eV on average and 0.08 at most with a finer k-mesh (15 holes, in PBEsol); by 0.03 eV on average and 0.13 at most with a cutoff of 600 eV and exact projectors (9 holes, in r²SCAN). Between our thin slabs of one compound, the distance of the substrate's own lines from each other varies by up to about 0.4 eV (0.7 in SrTiO₃). No shift of a surface species from a free molecule was checked against measurements, and such a one also has the error of the face's vacuum level. The lines are for this coverage, and include the field of the species in the other cells. In three PBEsol tests outside metals, a quarter of the coverage moved a line by 0.14 to 0.37 eV, or 14 to 27% of the species' change to the vacuum level. A line also depends on its structure: bonds 0.02 Å shorter moved one molecule's Hf 4f by 0.22 eV.", "substrate": {"about": "Its own lines are of a hole on one atom near the clean slab's middle, which is only 4 Å under its outermost atoms, moved by their initial-state shifts to the mean of that element's atoms there.", "binding_energy_eV": {"Si 2p3/2": {"r²SCAN": 108.64, "HSE06": 108.69, "PBEsol": 108.4}, "O 1s": {"r²SCAN": 537.97, "HSE06": 537.95, "PBEsol": 537.94}}, "electronic_permittivity_in_the_slab's_middle_in_r²SCAN": 2.2, "change_of_the_vacuum_level_from_the_clean_face's_in_r²SCAN_eV": -0.39}, "lines": [{"line": "Si 2p3/2", "atom": "Si1", "which_is": "Si in C4H13N2O3Si, bonded to O and 2 N, and to O of the surface", "atoms_like_it_with_itself": 1, "bond_lengths_ang": {"O": [1.67], "N": [1.68, 1.73], "surface O": [1.63]}, "height_over_the_clean_face's_outermost_heavy_atom_ang": 1.6, "binding_energy_eV": {"r²SCAN": 107.77, "HSE06": 107.86, "PBEsol": 107.59}, "shifts": [{"from": "the substrate's own line", "eV": {"r²SCAN": -0.87, "HSE06": -0.83, "PBEsol": -0.82}, "initial-state_part_in_r²SCAN_eV": -0.6, "final-state_part_in_r²SCAN_eV": -0.27}, {"from": "free SiH(NMe2)3's Si bonded to H and 3 N", "eV": {"r²SCAN": 1.61, "HSE06": 1.65, "PBEsol": 1.5}, "initial-state_part_in_r²SCAN_eV": 2.04, "final-state_part_in_r²SCAN_eV": -0.43}], "in_r²SCAN": {"bader_charge_without_and_with_the_hole_e": [3.13, 3.22], "species'_gain_of_bader_electrons_with_the_hole": 0.21, "correction_for_the_hole's_images_already_included_eV": 2.23}}, {"line": "O 1s", "atom": "O2", "which_is": "O in C4H13N2O3Si, bonded to H and O", "atoms_like_it_with_itself": 1, "bond_lengths_ang": {"H": [0.98], "O": [1.41]}, "hydrogen_bonds": ["accepted from O, 1.98 Å from the H", "donated to O, 2.20 Å from the H"], "height_over_the_clean_face's_outermost_heavy_atom_ang": 1.3, "doubt": "Its energy was slow to settle, probably as electrons drifted into a level that the hole pulls down. So every functional's value may include some or all of that transfer, and a measured line may be split, or lie higher. ", "binding_energy_eV": {"r²SCAN": 539.79, "HSE06": 539.99, "PBEsol": 539.74}, "shifts": [{"from": "the substrate's own line", "eV": {"r²SCAN": 1.82, "HSE06": 2.04, "PBEsol": 1.8}, "initial-state_part_in_r²SCAN_eV": 2.02, "final-state_part_in_r²SCAN_eV": -0.2}, {"from": "free O3's O bonded to O", "eV": {"r²SCAN": -1.96, "HSE06": -1.77, "PBEsol": -2.03}, "initial-state_part_in_r²SCAN_eV": -0.56, "final-state_part_in_r²SCAN_eV": -1.4}], "in_r²SCAN": {"bader_charge_without_and_with_the_hole_e": [-0.66, -0.45], "species'_gain_of_bader_electrons_with_the_hole": 0.09, "correction_for_the_hole's_images_already_included_eV": 2.21}}, {"line": "N 1s", "atom": "N3", "which_is": "N in C4H13N2O3Si, bonded to 2 C and Si", "atoms_like_it_with_itself": 1, "bond_lengths_ang": {"C": [1.45, 1.45], "Si": [1.68]}, "height_over_the_clean_face's_outermost_heavy_atom_ang": 2.1, "binding_energy_eV": {"r²SCAN": 404.3, "HSE06": 404.36, "PBEsol": 404.42}, "shifts": [{"from": "free SiH(NMe2)3's N bonded to 2 C and Si", "eV": {"r²SCAN": 0.56, "HSE06": 0.57, "PBEsol": 0.51}, "initial-state_part_in_r²SCAN_eV": 1.06, "final-state_part_in_r²SCAN_eV": -0.5}], "in_r²SCAN": {"bader_charge_without_and_with_the_hole_e": [-1.6, -1.34], "species'_gain_of_bader_electrons_with_the_hole": 0.08, "correction_for_the_hole's_images_already_included_eV": 2.28}}, {"line": "N 1s", "atom": "N4", "which_is": "N in C4H13N2O3Si, bonded to 2 C and Si", "atoms_like_it_with_itself": 1, "bond_lengths_ang": {"C": [1.47, 1.47], "Si": [1.73]}, "hydrogen_bonds": ["accepted from O, 1.67 Å from the H"], "height_over_the_clean_face's_outermost_heavy_atom_ang": 1.7, "binding_energy_eV": {"r²SCAN": 404.61, "HSE06": 404.67, "PBEsol": 404.75}, "shifts": [{"from": "free SiH(NMe2)3's N bonded to 2 C and Si", "eV": {"r²SCAN": 0.86, "HSE06": 0.88, "PBEsol": 0.84}, "initial-state_part_in_r²SCAN_eV": 1.58, "final-state_part_in_r²SCAN_eV": -0.72}], "in_r²SCAN": {"bader_charge_without_and_with_the_hole_e": [-1.54, -1.33], "species'_gain_of_bader_electrons_with_the_hole": 0.12, "correction_for_the_hole's_images_already_included_eV": 2.24}}, {"line": "C 1s", "atom": "C5", "which_is": "C in C4H13N2O3Si, bonded to 3 H and N", "atoms_like_it_with_itself": 4, "bond_lengths_ang": {"H": [1.09, 1.09, 1.09], "N": [1.47]}, "height_over_the_clean_face's_outermost_heavy_atom_ang": 1.7, "binding_energy_eV": {"r²SCAN": 291.17, "HSE06": 291.2, "PBEsol": 291.12}, "shifts": [{"from": "free SiH(NMe2)3's C bonded to 3 H and N", "eV": {"r²SCAN": 0.04, "HSE06": 0.06, "PBEsol": 0.0}, "initial-state_part_in_r²SCAN_eV": 0.69, "final-state_part_in_r²SCAN_eV": -0.65}], "in_r²SCAN": {"bader_charge_without_and_with_the_hole_e": [0.3, -0.77], "species'_gain_of_bader_electrons_with_the_hole": 0.07, "range_of_the_like_atoms'_initial-state_shifts_from_this_one_eV": [-0.1, 0.28], "correction_for_the_hole's_images_already_included_eV": 2.24}}, {"line": "O 1s", "atom": "O6", "which_is": "O in C4H13N2O3Si, bonded to 2 O", "atoms_like_it_with_itself": 1, "bond_lengths_ang": {"O": [1.41, 1.47]}, "height_over_the_clean_face's_outermost_heavy_atom_ang": 2.3, "doubt": "Its energy was slow to settle, probably as electrons drifted into a level that the hole pulls down. So every functional's value may include some or all of that transfer, and a measured line may be split, or lie higher. ", "binding_energy_eV": {"r²SCAN": 540.63, "HSE06": 540.95, "PBEsol": 540.61}, "shifts": [{"from": "the substrate's own line", "eV": {"r²SCAN": 2.65, "HSE06": 3.0, "PBEsol": 2.67}, "initial-state_part_in_r²SCAN_eV": 3.32, "final-state_part_in_r²SCAN_eV": -0.67}, {"from": "free O3's O bonded to 2 O", "eV": {"r²SCAN": -6.67, "HSE06": -6.57, "PBEsol": -6.64}, "initial-state_part_in_r²SCAN_eV": -4.27, "final-state_part_in_r²SCAN_eV": -2.4}], "in_r²SCAN": {"bader_charge_without_and_with_the_hole_e": [-0.04, 0.02], "species'_gain_of_bader_electrons_with_the_hole": 0.13, "correction_for_the_hole's_images_already_included_eV": 2.24}}, {"line": "O 1s", "atom": "O7", "which_is": "O in C4H13N2O3Si, bonded to O and Si", "atoms_like_it_with_itself": 1, "bond_lengths_ang": {"O": [1.47], "Si": [1.67]}, "height_over_the_clean_face's_outermost_heavy_atom_ang": 2.5, "doubt": "Its energy was slow to settle, probably as electrons drifted into a level that the hole pulls down. So every functional's value may include some or all of that transfer, and a measured line may be split, or lie higher. ", "binding_energy_eV": {"r²SCAN": 538.52, "HSE06": 538.74, "PBEsol": 538.49}, "shifts": [{"from": "the substrate's own line", "eV": {"r²SCAN": 0.55, "HSE06": 0.79, "PBEsol": 0.55}, "initial-state_part_in_r²SCAN_eV": 1.15, "final-state_part_in_r²SCAN_eV": -0.6}, {"from": "free O3's O bonded to O", "eV": {"r²SCAN": -3.23, "HSE06": -3.01, "PBEsol": -3.29}, "initial-state_part_in_r²SCAN_eV": -1.44, "final-state_part_in_r²SCAN_eV": -1.79}], "in_r²SCAN": {"bader_charge_without_and_with_the_hole_e": [-0.81, -0.48], "species'_gain_of_bader_electrons_with_the_hole": 0.11, "correction_for_the_hole's_images_already_included_eV": 2.25}}, {"line": "O 1s", "atom": "O8", "which_is": "surface O bonded to Si, and to Si of the species", "atoms_like_it_with_itself": 1, "bond_lengths_ang": {"Si": [1.62], "species Si": [1.63]}, "hydrogen_bonds": ["accepted from O, 2.20 Å from the H"], "height_over_the_clean_face's_outermost_heavy_atom_ang": 0.1, "binding_energy_eV": {"r²SCAN": 538.16, "HSE06": 538.13, "PBEsol": 538.14}, "shifts": [{"from": "the substrate's own line", "eV": {"r²SCAN": 0.18, "HSE06": 0.18, "PBEsol": 0.19}, "initial-state_part_in_r²SCAN_eV": 0.26, "final-state_part_in_r²SCAN_eV": -0.08}], "in_r²SCAN": {"bader_charge_without_and_with_the_hole_e": [-1.62, -0.91], "correction_for_the_hole's_images_already_included_eV": 2.13}}], "agreement_of_the_functionals": {"shifts_whose_sign_they_agree_on": 11, "shifts_whose_sign_they_disagree_on": 0, "other_shifts_within_0.1_eV_of_zero_in_one_or_more": 1, "their_mean_span": "0.15 eV, or 9% of the shifts' mean size"}, "clean_face's_top_atoms'_binding_energies_in_r²SCAN_eV": ["O bonded to H and Si, 0.3 Å deep: 538.52", "Si bonded to 4 O, 1.4 Å deep: 108.74", "O bonded to 2 Si, 1.3 Å deep: 538.13", "Si bonded to 4 O, 1.8 Å deep: 108.64", "O bonded to 2 Si, 1.9 Å deep: 538.04", "Si bonded to 4 O, 2.3 Å deep: 108.73", "O bonded to 2 Si, 2.9 Å deep: 537.98", "Si bonded to 4 O, 2.9 Å deep: 108.63"], "structure": {"about": "In Å, with z along the outward normal. The atoms with lines are numbered, and the rest of the species and the slab's nearest atoms follow.", "cell_ang": [[12.857, 0.0, 0.0], [-2.052, 12.692, 0.0], [0.0, 0.0, 23.0]], "atoms": ["Si1 0.00 0.00 0.00", "O2 2.86 -1.45 -0.31", "N3 0.00 1.59 0.54", "N4 -1.54 -0.78 0.13", "C5 -1.57 -2.25 0.05", "O6 2.35 -0.57 0.67", "O7 0.97 -0.98 0.94", "O8 0.55 -0.13 -1.52", "H 2.49 -1.08 -1.14", "C -2.53 -0.27 1.09", "H -0.83 -2.61 -0.66", "H -2.56 -2.58 -0.28", "H -1.37 -2.70 1.03", "H -3.53 -0.58 0.78", "H -2.50 0.82 1.10", "H -2.34 -0.64 2.10", "C 0.05 1.88 1.96", "C -0.02 2.79 -0.28", "H 0.09 0.96 2.55", "H -0.83 2.45 2.28", "H 0.94 2.48 2.20", "H 0.90 3.38 -0.15", "H -0.12 2.56 -1.34", "H -0.87 3.43 -0.01", "Si 0.73 0.51 -3.00", "H -2.38 -0.47 -1.28", "H 4.14 -2.88 -0.77", "O 0.81 -3.76 -1.85", "O 3.14 -1.81 -3.32", "O -0.62 1.32 -3.37", "O 1.99 1.51 -2.94", "O 0.94 -0.68 -4.07", "O -3.03 -0.25 -2.03", "O 4.30 -3.42 -1.55", "H 1.68 -3.79 -1.44", "O -3.35 2.79 -1.62", "H -3.21 1.83 -1.66", "O -1.75 4.56 -2.92", "O -2.27 -2.48 -3.38", "Si 4.49 -2.65 -2.96", "O 2.29 5.77 -1.85", "O 0.75 4.75 -3.71", "Si 1.97 -1.87 -4.44", "Si -3.11 -1.10 -3.41", "Si -3.03 3.58 -3.01", "Si 0.64 -4.36 -3.34", "O -3.42 -4.83 -2.89"]}, "run_times": ["the ground state of a slab in VASP, in PBEsol and then r²SCAN and then HSE06, with its answer to a field (134 atoms): 1,292 s on 16 vCPUs (Intel Xeon).", "a core hole of a slab in VASP, in PBEsol and then r²SCAN and then HSE06, 8 runs (134 atoms): 773 to 1,322 s each on 16 vCPUs (AMD EPYC)."]}